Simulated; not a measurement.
{"formula": "Fe3Si", "space_group": "Fm-3m", "property": "relaxed structure and ground state", "method": {"name": "revPBE+D3", "program": "dft", "in_general": "The crystal is relaxed with density functional theory in a plane-wave PAW code, using revPBE+D3, with spin. That is revPBE, a GGA functional, with the D3(BJ) correction for dispersion forces. DFT starts from a learned potential's guess (PET-MAD or PET-OMat) where that lies near the starting structure, and from the starting structure too where the guess goes far. A few collinear magnetic orders are tried wherever a moment survives, and the relaxation keeps the starting symmetry unless such an order lowers it. All this is at 0 K, for perfectly ordered crystals, without zero-point energy, spin–orbit coupling or a Hubbard U."}, "structure": {"cell": {"a": 5.529}, "sites": [["Fe", "4a", 0, 0, 0], ["Fe", "8c", 0.25, 0.25, 0.25], ["Si", "4b", 0.5, 0.5, 0.5]], "relaxed_in": "revPBE+D3", "starting_structure": "a measured one from the Crystallography Open Database", "before_relaxation": {"space_group": "Fm-3m", "cell": {"a": 5.662}, "sites": [["Fe", "4a", 0, 0, 0], ["Fe", "8c", 0.25, 0.25, 0.25], ["Si", "4b", 0.5, 0.5, 0.5]]}}, "values": {"volume_Å3_per_atom": 10.56, "density_g_per_cm3": 7.69, "formation_energy_eV_per_atom": -0.43, "band_gap_eV": 0.0, "magnetic_order": "ferromagnetic", "net_spin_moment_μB_per_formula_unit": 4.82, "largest_atomic_spin_moment_μB": 2.49}, "measured": ["Measured at an unlisted temperature: a = 5.662 Å (Buschow et al., Journal of Magnetism and Magnetic Materials, 1983; COD 9015475). The relaxed volume is 6.9% smaller."], "notes_on_the_results": {"notes": ["Relaxed Fe₃Si: space group Fm-3m, 4 atoms in the primitive cell, 10.56 Å³ per atom, 7.69 g/cm³", "Neighbours: Fe1 has 8 Fe at 2.39 Å and 6 Si at 2.76 Å. Fe2 has 4 Si at 2.39 Å and 10 Fe (4 at 2.39 and 6 at 2.76 Å). Si has 14 Fe (8 at 2.39 and 6 at 2.76 Å). The shortest Si–Si distance is 3.91 Å.", "Formation energy: −0.430 eV per atom, from ferromagnetic bcc Fe (space group Im-3m) and Si (space group Fd-3m).", "Magnetism: ferromagnetic, with a net moment of 4.82 μB per formula unit (μ₀M = 1.330 T). The moments within atomic spheres, whose radii are about 0.4 of each atom's shortest bond and so grow with it, are Fe1 2.49, Fe2 1.24, Si −0.05 μB.", "This is the lowest state found from 14 collinear starts. On the structure relaxed from parallel spins, rougher runs with fewer k-points give the states these energies in meV per Fe, by the share of pairs that are opposed: parallel, 0; 1/4 of Fe1–Fe2 at 2.39 Å, half of Fe2–Fe2 at 2.77 Å and half of Fe1–Fe1 at 3.91 Å, +48; 1/4 of Fe1–Fe2 at 2.39 Å, 1/3 of Fe2–Fe2 at 2.77 Å and half of Fe1–Fe1 at 3.91 Å, +59. With each relaxed and with the full k-points, the best other state lies 46 meV per Fe higher. The list leaves out further states, from +105 up.", "Band gap (revPBE+D3): none, so it is a metal. The density of states at the Fermi level, averaged over about 0.1 eV, is 0.78 per eV per atom. Its spin polarisation is 1%, in favour of the majority spin."]}, "run_times": {"this_calculation": ["revPBE+D3 single point, 19 runs: from 1 s (4 atoms, 9×9×9 k-mesh, light settings) to 31 s (8 atoms, 512 k-points, spin-polarised, light settings) on 4 vCPUs, summing to 3.4 min.", "revPBE+D3 relaxation, 2 runs (4 atoms, spin-polarised): 18 s (1,024 k-points, 4 steps) and 29 s (17×17×17 k-mesh, 5 steps) on 4 vCPUs.", "revPBE+D3 relaxation, 2 runs (8 atoms, 500 k-points, spin-polarised, 7 steps): 10 to 12 s each on 16 vCPUs (AMD EPYC).", "revPBE+D3 single point with band energies (4 atoms, 17×17×17 k-mesh, bands at 177 k-points, spin-polarised): 9 s on 4 vCPUs (AMD EPYC).", "s-dftd3, D3 dispersion energies at several volumes (4 atoms): 1 s on 4 vCPUs (AMD EPYC).", "Together these used 23 vCPU-minutes."]}}